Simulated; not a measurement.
{"material": "amorphous Be₀.₈Ti₀.₂O₁.₂ on monolayer MoS₂", "family": "amorphous insulators on monolayer channels", "design": {"channel": "MoS2", "host": "Be", "guest": "Ti", "share": 0.2, "nitrogen": 0}, "what": "one cell of amorphous Be₀.₈Ti₀.₂O₁.₂", "formula": "Be48Ti12O72", "method": "Quenched from the melt with the learned potential PET-MAD, which also gave the vibrations, and relaxed with its cell in r²SCAN (our DFT code). The gap with vibrations is from one snapshot, so its difference from the gap at rest is noisy. A gap is at Γ. It passes over one filled level for every 20 anions, and up to as many empty ones that are spread over fewer than ten atoms. The optical permittivity is from r²SCAN in VASP.", "check_against_measurements": {"summary": "This method failed its check, against 20 barriers for holes by photoemission on MoS₂ and WS₂ of one or more layers. A change of insulator was 1.31 eV off (root mean square), where 0.5 was allowed and predicting no change gives 1.28. The values were 1.0 eV off, and the worst, one each of TiO₂ and ZnO, 2.5 eV. Three changes of channel on silica were 0.95 eV off, against 0.57. Six conduction edges by internal photoemission were from 0.4 eV too low to 1.4 eV too high. These figures are from before hydrogen was tethered to the anions in the melt. The channel's gap, which the barrier for electrons subtracts, is unchecked, as are the density, the permittivity and the bonds.", "properties": {}}, "caveats": ["By our own rule, a cell is partly crystallised if its cations' strongest Bragg peak is over half a perfect crystal's. Glassy ones have 0.15 to 0.4 of it, and some lie between.", "The hybrid's gaps of these glasses can miss those of real films by about 2 eV either way. Silica's is 9.9 eV against a measured 8.9 (Afanas'ev and Stesmans, 2000)."], "quench_ps": 14.7, "partly_crystallised": false, "density_g_cm3": 2.568, "optical_permittivity_zz": 3.112, "gap_ev": {"r2scan": 3.531, "hse06": 4.89, "dielectric_dependent_pbe0": 6.407, "dielectric_dependent_pbe0_with_vibrations": 6.143}, "cations": {"Be": {"anions_around": 3.5, "median_bond_angstrom": 1.593}, "Ti": {"anions_around": 5.083, "median_bond_angstrom": 1.889}}, "largest_force_left_ev_angstrom": 0.032, "structure_from_learned_potential": {"lattice_angstrom": [[11.15, 0.0, 0.0], [0.0, 11.15, 0.0], [0.0, 0.0, 11.15]], "sites_fractional": [["Ti", 0.9976, 0.113, 0.0544], ["O", 0.0388, 0.8111, 0.1087], ["Be", 0.6392, 0.2568, 0.2157], ["Be", 0.9915, 0.175, 0.4762], ["O", 0.9533, 0.4053, 0.9507], ["O", 0.5867, 0.9554, 0.7414], ["Be", 0.8341, 0.6807, 0.9452], ["O", 0.6158, 0.6578, 0.1959], ["O", 0.4902, 0.8634, 0.2062], ["O", 0.1641, 0.3405, 0.0551], ["Be", 0.8482, 0.3285, 0.6182], ["Be", 0.8349, 0.3576, 0.373], ["Be", 0.1647, 0.319, 0.5446], ["O", 0.1651, 0.7592, 0.5235], ["O", 0.7288, 0.263, 0.6958], ["O", 0.5148, 0.2487, 0.5572], ["Be", 0.6348, 0.0303, 0.4585], ["Be", 0.5693, 0.9453, 0.8812], ["O", 0.1277, 0.5919, 0.3667], ["O", 0.8803, 0.8734, 0.4312], ["Ti", 0.8057, 0.3384, 0.0368], ["Be", 0.9471, 0.5363, 0.0168], ["Be", 0.0719, 0.6995, 0.0344], ["O", 0.7985, 0.5504, 0.0419], ["Ti", 0.3707, 0.0055, 0.088], ["Be", 0.5509, 0.428, 0.0595], ["Be", 0.2276, 0.2144, 0.3682], ["O", 0.6777, 0.6714, 0.4522], ["O", 0.7033, 0.9827, 0.9566], ["O", 0.4167, 0.6654, 0.8346], ["Be", 0.4514, 0.7015, 0.7022], ["Be", 0.6956, 0.5341, 0.9189], ["O", 0.9324, 0.9785, 0.9732], ["O", 0.2848, 0.139, 0.0519], ["Be", 0.4952, 0.9698, 0.2868], ["O", 0.2737, 0.2793, 0.2511], ["O", 0.7776, 0.3819, 0.4986], ["O", 0.9317, 0.632, 0.5051], ["O", 0.3919, 0.059, 0.6241], ["Be", 0.918, 0.8776, 0.082], ["O", 0.636, 0.4788, 0.3318], ["O", 0.3662, 0.6929, 0.36], ["O", 0.7454, 0.646, 0.8455], ["O", 0.4535, 0.4364, 0.748], ["O", 0.3141, 0.2059, 0.8376], ["Ti", 0.4569, 0.7063, 0.1999], ["Be", 0.2555, 0.6102, 0.316], ["Be", 0.223, 0.171, 0.9321], ["O", 0.8896, 0.2257, 0.1262], ["O", 0.9693, 0.6522, 0.929], ["Be", 0.9657, 0.95, 0.3248], ["Be", 0.6961, 0.7112, 0.7371], ["Be", 0.4662, 0.9555, 0.6738], ["O", 0.0936, 0.8982, 0.3185], ["Be", 0.2519, 0.2999, 0.7547], ["Be", 0.6087, 0.6032, 0.553], ["Be", 0.822, 0.0021, 0.4524], ["O", 0.9123, 0.2034, 0.5845], ["O", 0.7689, 0.8049, 0.6549], ["Ti", 0.3324, 0.7579, 0.5155], ["O", 0.5536, 0.2303, 0.8299], ["Ti", 0.2857, 0.4455, 0.0866], ["O", 0.0807, 0.1823, 0.9296], ["O", 0.7654, 0.1975, 0.9442], ["O", 0.9219, 0.4129, 0.7073], ["Be", 0.3708, 0.1912, 0.5733], ["Be", 0.168, 0.87, 0.4264], ["O", 0.7142, 0.01, 0.3477], ["O", 0.5199, 0.2654, 0.3072], ["O", 0.9273, 0.0819, 0.39], ["Be", 0.3093, 0.6554, 0.9395], ["Be", 0.7592, 0.6587, 0.1398], ["O", 0.5056, 0.0171, 0.42], ["Be", 0.133, 0.8797, 0.1831], ["Be", 0.8099, 0.1306, 0.6519], ["O", 0.8179, 0.0324, 0.753], ["O", 0.8261, 0.6402, 0.2672], ["O", 0.336, 0.1547, 0.4323], ["O", 0.7413, 0.4008, 0.8755], ["O", 0.2772, 0.2871, 0.6185], ["O", 0.5587, 0.5233, 0.9581], ["Ti", 0.817, 0.7478, 0.5084], ["Be", 0.8743, 0.417, 0.8296], ["O", 0.5856, 0.6609, 0.6737], ["Be", 0.062, 0.4447, 0.7087], ["O", 0.1008, 0.1197, 0.171], ["Be", 0.6998, 0.2595, 0.8387], ["Be", 0.369, 0.0223, 0.4895], ["O", 0.3224, 0.5062, 0.9459], ["Be", 0.6933, 0.1038, 0.0191], ["Be", 0.4437, 0.519, 0.8652], ["Ti", 0.5636, 0.3187, 0.6892], ["O", 0.668, 0.1291, 0.1504], ["Be", 0.6935, 0.8501, 0.9997], ["O", 0.583, 0.8107, 0.9354], ["O", 0.3651, 0.6148, 0.6015], ["Be", 0.6889, 0.6111, 0.318], ["Be", 0.4393, 0.1513, 0.8657], ["O", 0.9359, 0.4187, 0.3076], ["Be", 0.4503, 0.1434, 0.3502], ["Be", 0.4377, 0.5035, 0.6282], ["Be", 0.8293, 0.0099, 0.8845], ["O", 0.555, 0.4714, 0.552], ["O", 0.2967, 0.9122, 0.4475], ["O", 0.4046, 0.7047, 0.0472], ["O", 0.0804, 0.6044, 0.7159], ["Be", 0.7181, 0.9541, 0.686], ["Ti", 0.8034, 0.1047, 0.2509], ["O", 0.0343, 0.5707, 0.1246], ["Be", 0.0865, 0.3341, 0.9278], ["O", 0.8, 0.7791, 0.0521], ["O", 0.4617, 0.028, 0.937], ["O", 0.2558, 0.9064, 0.1257], ["O", 0.1091, 0.4432, 0.5673], ["O", 0.3028, 0.5631, 0.1985], ["Be", 0.409, 0.2973, 0.2245], ["O", 0.7292, 0.0341, 0.5591], ["O", 0.1419, 0.3722, 0.8018], ["O", 0.4326, 0.0772, 0.2244], ["Be", 0.1994, 0.2203, 0.1416], ["O", 0.7454, 0.2609, 0.3195], ["O", 0.1149, 0.2322, 0.447], ["Be", 0.498, 0.7075, 0.9424], ["Ti", 0.6225, 0.364, 0.4308], ["Ti", 0.9799, 0.5662, 0.2793], ["O", 0.6609, 0.3582, 0.1128], ["O", 0.1773, 0.6907, 0.9371], ["Be", 0.0832, 0.6533, 0.8444], ["Ti", 0.086, 0.6051, 0.5499], ["O", 0.8962, 0.9775, 0.1931], ["O", 0.4194, 0.827, 0.6391], ["O", 0.4345, 0.3697, 0.1097]]}, "structure_after_r2scan": {"lattice_angstrom": [[11.051, -0.071, 0.055], [-0.071, 11.283, 0.067], [0.055, 0.067, 11.197]], "sites_fractional": [["Ti", 0.9979, 0.115, 0.0541], ["O", 0.0384, 0.811, 0.1053], ["Be", 0.6412, 0.2524, 0.2168], ["Be", 0.9925, 0.1741, 0.4765], ["O", 0.9555, 0.4088, 0.9483], ["O", 0.5853, 0.9567, 0.7429], ["Be", 0.8307, 0.682, 0.9442], ["O", 0.6162, 0.6532, 0.1949], ["O", 0.4897, 0.8518, 0.2234], ["O", 0.163, 0.3418, 0.0571], ["Be", 0.8498, 0.3266, 0.6178], ["Be", 0.8347, 0.3544, 0.3707], ["Be", 0.1651, 0.3205, 0.544], ["O", 0.1641, 0.7578, 0.5216], ["O", 0.7301, 0.2628, 0.697], ["O", 0.5142, 0.2498, 0.5615], ["Be", 0.636, 0.0291, 0.4585], ["Be", 0.5697, 0.9525, 0.8828], ["O", 0.1211, 0.5953, 0.3648], ["O", 0.8831, 0.8733, 0.4308], ["Ti", 0.8075, 0.3383, 0.0347], ["Be", 0.9469, 0.5392, 0.0122], ["Be", 0.0715, 0.7022, 0.0292], ["O", 0.7986, 0.5524, 0.0402], ["Ti", 0.3684, 0.0135, 0.0857], ["Be", 0.5531, 0.4229, 0.0614], ["Be", 0.2281, 0.2127, 0.3705], ["O", 0.6779, 0.6699, 0.4488], ["O", 0.7049, 0.986, 0.9577], ["O", 0.4204, 0.6662, 0.8371], ["Be", 0.4515, 0.6999, 0.702], ["Be", 0.6949, 0.5332, 0.9196], ["O", 0.934, 0.9816, 0.9729], ["O", 0.2857, 0.1462, 0.0518], ["Be", 0.4798, 0.9606, 0.2958], ["O", 0.2731, 0.2769, 0.2531], ["O", 0.7775, 0.3774, 0.4969], ["O", 0.9265, 0.6343, 0.5167], ["O", 0.3888, 0.056, 0.6257], ["Be", 0.9184, 0.8792, 0.0798], ["O", 0.6414, 0.476, 0.3303], ["O", 0.3627, 0.687, 0.364], ["O", 0.7395, 0.6487, 0.8466], ["O", 0.4549, 0.4382, 0.7497], ["O", 0.315, 0.2089, 0.8364], ["Ti", 0.4558, 0.7001, 0.2027], ["Be", 0.2525, 0.6079, 0.3179], ["Be", 0.2237, 0.1758, 0.9322], ["O", 0.8903, 0.2268, 0.1237], ["O", 0.9676, 0.6556, 0.9251], ["Be", 0.9693, 0.9512, 0.3237], ["Be", 0.6946, 0.7093, 0.7347], ["Be", 0.4641, 0.9542, 0.6753], ["O", 0.0972, 0.8975, 0.3147], ["Be", 0.2525, 0.3009, 0.7529], ["Be", 0.6077, 0.6015, 0.549], ["Be", 0.8246, 0.9999, 0.4527], ["O", 0.9136, 0.2036, 0.5844], ["O", 0.7656, 0.8069, 0.654], ["Ti", 0.3332, 0.7555, 0.517], ["O", 0.5545, 0.2345, 0.8314], ["Ti", 0.2853, 0.4459, 0.089], ["O", 0.0816, 0.1866, 0.9294], ["O", 0.7659, 0.199, 0.9441], ["O", 0.923, 0.4124, 0.7049], ["Be", 0.3694, 0.1886, 0.5748], ["Be", 0.1715, 0.8664, 0.4218], ["O", 0.7171, 0.0066, 0.3497], ["O", 0.5192, 0.2617, 0.3067], ["O", 0.931, 0.0807, 0.3905], ["Be", 0.3082, 0.6523, 0.9407], ["Be", 0.7587, 0.6579, 0.138], ["O", 0.5057, 0.018, 0.4219], ["Be", 0.1335, 0.8778, 0.1794], ["Be", 0.811, 0.13, 0.652], ["O", 0.8193, 0.032, 0.7529], ["O", 0.8284, 0.64, 0.2638], ["O", 0.3355, 0.1518, 0.4341], ["O", 0.7433, 0.4014, 0.8747], ["O", 0.2768, 0.286, 0.6175], ["O", 0.5597, 0.5125, 0.9588], ["Ti", 0.815, 0.7501, 0.5089], ["Be", 0.8765, 0.4179, 0.8277], ["O", 0.5857, 0.6572, 0.6695], ["Be", 0.0651, 0.4454, 0.7073], ["O", 0.0998, 0.122, 0.1711], ["Be", 0.7009, 0.2609, 0.8386], ["Be", 0.3684, 0.0206, 0.4922], ["O", 0.3211, 0.5069, 0.9478], ["Be", 0.6939, 0.1049, 0.0199], ["Be", 0.4472, 0.5192, 0.8687], ["Ti", 0.5648, 0.3219, 0.6903], ["O", 0.6689, 0.1266, 0.1516], ["Be", 0.692, 0.8545, 0.0022], ["O", 0.5768, 0.8214, 0.9423], ["O", 0.3643, 0.6143, 0.6044], ["Be", 0.6906, 0.6097, 0.3168], ["Be", 0.4402, 0.157, 0.8669], ["O", 0.9336, 0.4192, 0.3023], ["Be", 0.45, 0.1397, 0.3493], ["Be", 0.4375, 0.5038, 0.6301], ["Be", 0.831, 0.0119, 0.8843], ["O", 0.5522, 0.4713, 0.5479], ["O", 0.3012, 0.9093, 0.4449], ["O", 0.4007, 0.7034, 0.0499], ["O", 0.0827, 0.602, 0.7154], ["Be", 0.7181, 0.9544, 0.6863], ["Ti", 0.804, 0.1025, 0.2522], ["O", 0.0372, 0.5713, 0.1173], ["Be", 0.0879, 0.3372, 0.9273], ["O", 0.7984, 0.7806, 0.0499], ["O", 0.4634, 0.0363, 0.9377], ["O", 0.2561, 0.9086, 0.1188], ["O", 0.1114, 0.4443, 0.565], ["O", 0.3029, 0.5589, 0.2035], ["Be", 0.4086, 0.2992, 0.2273], ["O", 0.7307, 0.0338, 0.559], ["O", 0.1443, 0.3739, 0.8006], ["O", 0.4272, 0.0689, 0.228], ["Be", 0.199, 0.2229, 0.1427], ["O", 0.7466, 0.2557, 0.3198], ["O", 0.1153, 0.2348, 0.4478], ["Be", 0.4882, 0.7235, 0.9434], ["Ti", 0.6214, 0.3627, 0.4303], ["Ti", 0.9799, 0.565, 0.271], ["O", 0.6634, 0.3544, 0.1144], ["O", 0.1781, 0.6928, 0.9323], ["Be", 0.0834, 0.6544, 0.841], ["Ti", 0.0834, 0.6047, 0.55], ["O", 0.8988, 0.9788, 0.1926], ["O", 0.4205, 0.8254, 0.6394], ["O", 0.4338, 0.3701, 0.1125]]}, "run_times": ["r²SCAN and HSE06 on the channel in our DFT code, 2 runs (3 to 12 atoms): 8 to 30 s each on 16 vCPUs (AMD EPYC, Intel Xeon).", "melt, quench and vibrations of the glass with PET-MAD, 6 runs (132 atoms): 2,782 to 10,249 s each on 4 vCPUs (AMD EPYC).", "r²SCAN relaxation of the glass in our DFT code, 6 runs (132 atoms): 163 to 365 s each on 16 vCPUs (AMD EPYC, Intel Xeon).", "levels of the glass in our DFT code, once with HSE06 and twice with dielectric-dependent PBE0, 6 runs (132 atoms): 193 to 381 s each on 16 vCPUs (AMD EPYC).", "melt and quench of the film with PET-MAD, 16 runs (166 atoms): 1,348 to 3,224 s each on 4 vCPUs (AMD EPYC, Intel Xeon).", "relaxation of the sheet on the film with PET-MAD and D3, 16 runs (202 atoms): 436 to 1,002 s each on 4 vCPUs (AMD EPYC, Intel Xeon).", "r²SCAN+rVV10 relaxation of the stack in our DFT code, 16 runs (202 atoms): 57 to 118 s each on 16 vCPUs (AMD EPYC, Intel Xeon)."]}